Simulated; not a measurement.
{"formula": "Ca3Au2Ge", "space_group": "Cmmm", "property": "electric field gradients and quadrupole couplings", "method": {"name": "r²SCAN", "program": "dft", "known_error": "In our tests on 74 crystals, 83 quadrupole couplings of various elements lay typically 10% from the measured ones, and within 25% four times in five, though small ones can be far off."}, "notes": ["Spin–orbit coupling is left out, which can move the gradients at and beside Au. In our tests it moved some heavy elements' by next to nothing, and Bi's in Bi₂Se₃ by over half."], "caution": "Some of these results are doubtful; see the notes after them.", "values": {"sites": null}, "structure": {"cell": {"a": 5.013, "b": 15.043, "c": 7.488}, "sites": [["Ca", "4k", 0, 0, 0.2525], ["Ca", "8n", 0, 0.3326, 0.2513], ["Au", "2b", 0.5, 0, 0], ["Au", "2c", 0.5, 0, 0.5], ["Au", "4i", 0, 0.1648, 0], ["Ge", "4j", 0, 0.1661, 0.5]], "relaxed_in": "r²SCAN", "starting_structure": "a calculated one from the Alexandria database"}, "ground_state": {"method": "r²SCAN", "program": "dft", "energy_above_hull_meV_per_atom": 78, "magnetic_order": "none"}, "notes_on_the_results": {"notes": ["The gradients are for atoms at rest. Vzz is the tensor's principal value of largest size, in 10²¹ V/m², and η its asymmetry. C_Q is the size of eQVzz/h, for ¹⁹⁷Au, which has spin 3/2 and Q = +547 mb (Stone, IAEA, INDC(NDS)-0833, 2021). A site's number counts its element's sites in the structure's order. None is given as a value, since a gradient at Au didn't settle.", "At Au1, Vzz = −1.84 along c and η = 0.35, so ¹⁹⁷Au has C_Q = 24.3 MHz and its NQR line at 12.4 MHz. A coarser mesh of k-points changes it by 18%.", "The gradient at Au2 didn't settle, since its Vzz of about +3.29 changes by 1.49 on a coarser mesh of k-points.", "At Au3, Vzz = +2.45 along c and η = 0.24, so ¹⁹⁷Au has C_Q = 32.4 MHz and its NQR line at 16.3 MHz. A coarser mesh of k-points changes it by 13%.", "By Löwdin's projections, Au1's d orbitals hold 9.71 electrons, and dxy + dx²−y² − (dxz + dyz)/2 − dz² is +0.01, with z along the axis of Vzz; Au3's d orbitals hold 9.72 electrons, and dxy + dx²−y² − (dxz + dyz)/2 − dz² is −0.01, with z along the axis of Vzz. These counts move charge from anions to cations, so they compare only between sites with like neighbours, and to about 0.03 electron. A positive imbalance makes Vzz more positive, but uneven p orbitals, which aren't counted, often outweigh it.", "Vzz at other sites: Ca1 −0.56, Ca2 −0.61, Ge −11.1.", "At another element's site that isn't called unsure, a coarser mesh of k-points may change the gradient by up to a quarter, or by 0.04 × 10²¹ V/m² where it is small."]}, "run_times": {"this_property": ["r²SCAN single point with electric field gradients, 2 runs (12 atoms, 800 eV cutoff): 36 s (320 k-points) and 63 s (648 k-points) on 16 vCPUs (AMD EPYC).", "r²SCAN single point (12 atoms, 320 k-points): 11 s on 16 vCPUs (AMD EPYC).", "Together these used 29 vCPU-minutes."]}}